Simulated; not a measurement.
{"formula": "Gd4Cr4O11", "space_group": "P1", "property": "magnetic ground state among collinear orders", "method": {"name": "r²SCAN+U (U = 1 eV on Cr)", "program": "dft", "known_error": "On oxides and halides with a U in our tests, it told rightly whether a magnet has a net moment or is an antiferromagnet in 158 of 184, missed measured ordered moments by 0.3 μB on average, and gave an order to 10 of 11 that really have none. Its competing phases and elements may have used any of our builds. Put on one zero, their energies agreed within 0.13 meV per atom in nine of ten, but about one magnetic run in fifty ended in another state."}, "notes": ["The moments are spins alone, and a site's is that within a sphere whose radius is about 0.4 of its atom's shortest bond.", "A label such as Gd1 counts that element's sites, in the structure's order.", "In our tests on oxides, the gap in r²SCAN with a U missed measured ones by 0.5 eV on average, and was about as often too wide as too narrow."], "caution": "Some of these results are doubtful; see the notes after them.", "structure": {"cell": {"a": 5.304, "b": 5.546, "c": 7.609, "alpha": 89.89, "beta": 89.63, "gamma": 89.57}, "sites": [["Gd", "1a", 0, 0, 0], ["Gd", "1a", 0.0212, 0.1186, 0.5011], ["Gd", "1a", 0.5069, 0.6345, 0.5122], ["Gd", "1a", 0.5417, 0.5072, 0.0141], ["Cr", "1a", 0.0236, 0.5581, 0.7557], ["Cr", "1a", 0.0242, 0.5639, 0.2576], ["Cr", "1a", 0.5076, 0.0721, 0.7572], ["Cr", "1a", 0.5159, 0.068, 0.2565], ["O", "1a", 0.1217, 0.5919, 0.0066], ["O", "1a", 0.2106, 0.8649, 0.705], ["O", "1a", 0.2208, 0.8603, 0.3077], ["O", "1a", 0.3229, 0.3645, 0.3167], ["O", "1a", 0.4148, 0.1027, 0.0085], ["O", "1a", 0.6063, 0.0389, 0.506], ["O", "1a", 0.7048, 0.7567, 0.8067], ["O", "1a", 0.7207, 0.7693, 0.2104], ["O", "1a", 0.8166, 0.2654, 0.8037], ["O", "1a", 0.8239, 0.2651, 0.2067], ["O", "1a", 0.9254, 0.5314, 0.5064]], "relaxed_in": "r²SCAN+U (U = 1 eV on Cr)", "starting_structure": "a calculated one from the Open Quantum Materials Database"}, "values": {"magnetic_order": "ferrimagnetic", "kind_of_order_is_decided_in_this_method": true, "net_moment_μB_per_formula_unit": 0.0, "site_moments_μB": {"Gd1": 6.85, "Gd2": -6.84, "Gd3": 6.87, "Gd4": -6.85, "Cr1": 2.62, "Cr2": -2.37, "Cr3": -2.65, "Cr4": 2.36}, "list_of_orders": [{"order": "the ground state's order (spins opposed in all of the Cr1–Cr3 pairs at 3.70 Å, all of the Cr2–Cr4 pairs at 3.78 Å, all of the Cr1–Cr2 pairs at 3.81 Å, all of the Cr3–Cr4 pairs at 3.81 Å, all of the Gd1–Gd4 pairs at 3.70 Å, all of the Gd2–Gd3 pairs at 3.70 Å and all of the Gd1–Gd2 pairs at 3.85 Å)", "energy_meV_per_magnetic_atom": -70}, {"order": "spins opposed in all of the Cr1–Cr3 pairs at 3.70 Å, all of the Cr2–Cr4 pairs at 3.78 Å, all of the Cr1–Cr2 pairs at 3.81 Å, all of the Cr3–Cr4 pairs at 3.81 Å, none of the Gd1–Gd4 pairs at 3.70 Å, all of the Gd2–Gd3 pairs at 3.70 Å and all of the Gd1–Gd2 pairs at 3.85 Å", "energy_meV_per_magnetic_atom": -70}, {"order": "spins opposed in all of the Cr1–Cr3 pairs at 3.70 Å, all of the Cr2–Cr4 pairs at 3.78 Å, all of the Cr1–Cr2 pairs at 3.81 Å, all of the Cr3–Cr4 pairs at 3.81 Å, all of the Gd1–Gd4 pairs at 3.70 Å, all of the Gd2–Gd3 pairs at 3.70 Å and none of the Gd1–Gd2 pairs at 3.85 Å", "energy_meV_per_magnetic_atom": -70}, {"order": "Cr opposed to Gd", "energy_meV_per_magnetic_atom": -24}, {"order": "parallel spins", "energy_meV_per_magnetic_atom": 0}]}, "ground_state": {"method": "r²SCAN+U", "program": "dft", "energy_above_hull_meV_per_atom": 81}, "notes_on_the_results": {"notes": ["By their coarse meshes of k-points, the list's energies can be several meV off.", "The lowest calculated mixture of competing phases rests on the fitted energy of Cr, with which that metal's compounds are usually off by 0.1 eV for each of its atoms, and seldom by over 0.3. Alloys and other metal-rich compounds of Cr are left out in r²SCAN+U, and one of them might lower the mixture.", "Its opposed Gd and Cr moments are equal, as in an antiferromagnet, and it counts as ferrimagnetic only because no symmetry relates their sites. Cr spins are opposed in all of the Cr1–Cr3 pairs at 3.71 Å and in all of the Cr2–Cr4 pairs at 3.78 Å. Gd spins are opposed in all of the Gd1–Gd4 pairs at 3.67 Å and in all at 3.71 Å. The pairs of Cr spins that O bridges at over 140° are Cr–O–Cr at 3.78 to 3.94 Å (145 to 150°), all opposed.", "This is the lowest state found from 52 collinear starts. The list's distances and energies, per Gd or Cr atom, are from rougher runs with fewer k-points, on the structure relaxed from parallel spins. With the two compared states relaxed and with the full k-points, this state lies 73 meV per Gd or Cr atom below parallel spins. The list leaves out further states, from −70 up."]}}